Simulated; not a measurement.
{"subject": "Segregation of Al to the coincidence interface of Cu(111) with Ru(0001)", "series": ["Guests at the coincidence interface of Cu(111) with Ru(0001), in which the guest changes", "Al at the interfaces of Cu (fcc), in which the other material or the faces that meet changes"], "method": "Plane-wave PAW r²SCAN, at a cutoff of 450 eV, with no spin–orbit coupling, zero-point energy or entropy. The periodic cell has 139 sites and one guest for every 0.72 nm² of the interface, 9.1 Å from its images. Its size is fixed, and its second interface, whose atoms are held, is 14.7 Å away across the Cu. The learned potential PET-MAD proposed forms at the interface from 25 starts. r²SCAN relaxed 7 of those forms, mostly the likeliest to be lowest. The perfect crystal, in a cell of 108 sites, was searched likewise. The starts had the guest both on sites and in holes, and an atom that it replaces goes to the perfect crystal. A guest beside a vacancy wasn't tried, and a large one may lie lower there. Nor was it tried on the sites of the Ru or inside that, where it may lie lower. Relaxations ran to 0.015 eV/Å, looser than the program's default, on 6 k-points with a Gaussian smearing of 0.25 eV. Each energy is a single point on 35 k-points, at a smearing of 0.15 eV, with a search for lower electronic states, extrapolated to no smearing. In those the program solves a few k-points and interpolates to the rest, which isn't its default, and the search's trials take a coarser mesh. The other cells' meshes are about as dense. The other methods are such single points on r²SCAN's lowest structures, scaled to their own volume of Cu: PBEsol (360 eV, lengths × 0.9964) and RPBE (360 eV, lengths × 1.0269). Neighbours are an element's atoms up to 1.25 times as far as its nearest. A segregation energy is a form's energy less that of the guest's lowest form in the perfect crystal, so a negative one means that the interface binds it. Whether the guest would dissolve or precipitate isn't tested.", "known_errors": "In our tests on 6 cases at interfaces, twice the area moved the lowest segregation energy by 0.04 eV on average (8% of the mean size, and at most 0.11 eV), and the change in the work of separation by 0.07 eV on average (8% of the mean size, and at most 0.18 eV). Harder searches on other potentials found a form over 0.05 eV lower, in the bulk or at the interface, in none of 20 random cases, and on the faces in 4 of 20. None of those tests had a compound wire or SiO2. ", "lab_check": "Too few measurements could be compared to pass or fail our segregation energies at interfaces. Against the only one, a loosely measured enthalpy at Al's interface with Al₂O₃, r²SCAN bound the guest too weakly, by 57% of the measured size.", "clean_interface": {"method": "r²SCAN", "surface_cells_of_wire_and_partner": [13, 12], "angle_between_their_shortest_lattice_vectors_deg": 16.1, "wire_strain_percent": 0, "partner_principal_strains_percent": [-2.7, -2.7], "wire_thickness_A": 14.7, "partner_thickness_A": 8.7, "wire_atoms_in_a_full_layer": 13, "wire_atoms_added_at_the_interface": 0, "wires_outer_layers": [{"atoms": 13, "spacing_from_the_partners_first_layer_A": 2.29}], "pairs_across_the_interface": {"Cu-Ru": {"shortest_A": 2.47, "within_3.34_A": {"pairs_per_nm2": 58.4, "mean_A": 2.85}}}, "work_of_separation_J_m2": 3.27, "work_of_parting_one_layer_within_the_wire_J_m2": 3.22, "found_by": "learned potentials' searches over translations and the number of the wire's atoms, with the lowest forms relaxed in r²SCAN. The orientation and termination were chosen, and the interface was kept sharp."}, "in_the_perfect_crystal": [{"form": "in place of Cu", "r²SCAN": {"site_without_the_guest": {"neighbours": "12 Cu at a mean 2.53 Å", "Voronoi_volume_A3": 11.4}, "guest_to_neighbours_A": {"Cu": [2.54, 2.54, 2.54, 2.54, 2.54, 2.54, 2.54, 2.54, 2.54, 2.54, 2.55, 2.55]}, "guest_Voronoi_volume_A3": 11.7, "largest_move_of_the_host_A": 0.02, "guest_Bader_charge_e": 1.75}}], "at_the_interface": [{"form": "in place of Cu, 1.1 Å from the plane", "such_places_per_nm2": 4.17, "r²SCAN": {"site_without_the_guest": {"neighbours": "9 Cu at a mean 2.54 Å and 3 Ru at a mean 2.73 Å", "Voronoi_volume_A3": 12.2}, "guest_to_neighbours_A": {"Cu": [2.42, 2.54, 2.54, 2.57, 2.58, 2.6, 2.62, 2.62, 2.63], "Ru": [2.55, 2.7, 2.82]}, "guest_Voronoi_volume_A3": 12.4, "largest_move_of_the_host_A": 0.11, "guest_Bader_charge_e": 1.82, "segregation_energy_eV": -0.37}}, {"form": "in place of Cu, 1.1 Å from the plane", "such_places_per_nm2": 4.17, "r²SCAN": {"site_without_the_guest": {"neighbours": "9 Cu at a mean 2.54 Å and 3 Ru at a mean 2.81 Å", "Voronoi_volume_A3": 12.2}, "guest_to_neighbours_A": {"Cu": [2.43, 2.44, 2.53, 2.56, 2.61, 2.61, 2.61, 2.63, 2.66], "Ru": [2.53, 2.63, 3.16]}, "guest_Voronoi_volume_A3": 12.3, "largest_move_of_the_host_A": 0.12, "guest_Bader_charge_e": 1.83, "segregation_energy_eV": -0.36}}, {"form": "in place of Cu, 1.1 Å from the plane", "such_places_per_nm2": 1.39, "r²SCAN": {"site_without_the_guest": {"neighbours": "9 Cu at a mean 2.54 Å and 3 Ru at a mean 2.68 Å", "Voronoi_volume_A3": 12.0}, "guest_to_neighbours_A": {"Cu": [2.48, 2.49, 2.5, 2.6, 2.6, 2.6, 2.6, 2.61, 2.61], "Ru": [2.64, 2.65, 2.67]}, "guest_Voronoi_volume_A3": 12.2, "largest_move_of_the_host_A": 0.06, "guest_Bader_charge_e": 1.81, "segregation_energy_eV": -0.33}}, {"form": "in place of Cu, 1.1 Å from the plane", "such_places_per_nm2": 4.17, "r²SCAN": {"site_without_the_guest": {"neighbours": "9 Cu at a mean 2.53 Å and 3 Ru at a mean 2.80 Å", "Voronoi_volume_A3": 12.2}, "guest_to_neighbours_A": {"Cu": [2.45, 2.47, 2.47, 2.54, 2.56, 2.63, 2.64, 2.64, 2.66], "Ru": [2.49, 2.72, 3.06]}, "guest_Voronoi_volume_A3": 12.3, "largest_move_of_the_host_A": 0.14, "guest_Bader_charge_e": 1.81, "segregation_energy_eV": -0.31}}, {"form": "in place of Cu, 1.2 Å from the plane (the roomiest site)", "such_places_per_nm2": 4.17, "r²SCAN": {"site_without_the_guest": {"neighbours": "9 Cu at a mean 2.52 Å and 1 Ru at a mean 2.47 Å", "Voronoi_volume_A3": 12.2}, "guest_to_neighbours_A": {"Cu": [2.43, 2.48, 2.51, 2.53, 2.56, 2.58, 2.63, 2.65, 2.65], "Ru": [2.45, 2.95, 3.05]}, "guest_Voronoi_volume_A3": 12.4, "largest_move_of_the_host_A": 0.29, "guest_Bader_charge_e": 1.78, "segregation_energy_eV": -0.23}}, {"form": "in place of Cu, 3.2 Å from the plane", "such_places_per_nm2": 4.17, "r²SCAN": {"site_without_the_guest": {"neighbours": "12 Cu at a mean 2.54 Å", "Voronoi_volume_A3": 11.5}, "guest_to_neighbours_A": {"Cu": [2.51, 2.53, 2.53, 2.53, 2.54, 2.55, 2.55, 2.56, 2.56, 2.57, 2.58, 2.58]}, "guest_Voronoi_volume_A3": 11.7, "largest_move_of_the_host_A": 0.04, "guest_Bader_charge_e": 1.75, "segregation_energy_eV": -0.04}}, {"form": "in place of Cu, 3.3 Å from the plane (the tightest site)", "such_places_per_nm2": 1.39, "r²SCAN": {"site_without_the_guest": {"neighbours": "12 Cu at a mean 2.52 Å", "Voronoi_volume_A3": 11.3}, "guest_to_neighbours_A": {"Cu": [2.52, 2.52, 2.52, 2.52, 2.52, 2.53, 2.53, 2.54, 2.54, 2.57, 2.57, 2.58]}, "guest_Voronoi_volume_A3": 11.5, "largest_move_of_the_host_A": 0.06, "guest_Bader_charge_e": 1.79, "segregation_energy_eV": 0.02}}], "lowest_form": {"segregation_energy_eV": {"r²SCAN": -0.37, "PBEsol": -0.34, "RPBE": -0.37}, "agreement": "The methods agree on the sign. In r²SCAN, PBEsol and RPBE the interface binds the guest. They span 0.03 eV, or 8% of the largest."}, "cohesion": {"method": "The cell is parted between its two materials by 13 Å of vacuum, with a dipole correction, and relaxed. The change in the work of separation is the guest's energy on the faces less that in its lowest form at the interface (Rice and Wang's measure), so a positive one strengthens it and a negative one embrittles it. This is ideal brittle parting, with no plasticity, and it matters only as far as the guest gathers there. r²SCAN relaxed 4 of the potential's forms on the faces. The two materials stay joined at the cell's second interface.", "lab_check": "This sort missed its lab check, of the sign of a guest's effect on adhesion. With the guest in the lowest form that counted on either face, r²SCAN (in some cases r²SCAN+rVV10) had the right sign in 12 of 13 cases where it lowers a measured adhesion, and in 6 of 11 where it raises one (3 of 11 before we found values on oxides' faces unsound, and stopped counting them). With the guest kept on the wire's face those were 9 of 13 and 9 of 11. Most of the measurements are loose, and a bare face can be far more reactive than a real one.", "doubts": ["Some of these results are doubtful; see the notes after them."], "with_the_guest_on_the_face_of_the_wire": {"form": "in place of Cu, in the outermost plane of the face of Cu", "r²SCAN": {"site_without_the_guest": {"neighbours": "9 Cu at a mean 2.52 Å"}, "guest_to_neighbours_A": {"Cu": [2.53, 2.54, 2.54, 2.54, 2.54, 2.54, 2.63, 2.63, 2.63]}, "largest_move_of_the_host_A": 0.04, "guest_Bader_charge_e": 1.37, "change_in_work_function_eV": 0.01, "segregation_energy_eV": -0.17}, "change_in_work_of_separation_eV_per_guest": {"r²SCAN": 0.2, "PBEsol": 0.17, "RPBE": 0.35}, "at_this_coverage": {"r²SCAN": {"J_m2": 0.04, "percent_of_the_clean_work": 1.4}}, "agreement": "The methods agree on the sign. In r²SCAN, PBEsol and RPBE it raises the work of separation of the interface. They span 0.18 eV, or 51% of the largest."}, "with_the_guest_on_the_face_of_the_other_material": {"form": "added, 1.9 Å beyond the outermost plane of the face of Ru", "r²SCAN": {"guest_to_neighbours_A": {"Ru": [2.47, 2.47, 2.47]}, "largest_move_of_the_host_A": 0.08, "guest_Bader_charge_e": 1.13, "change_in_work_function_eV": -0.47, "segregation_energy_eV": 0.36}, "change_in_work_of_separation_eV_per_guest": {"r²SCAN": 0.73, "PBEsol": 0.72, "RPBE": 0.71}, "at_this_coverage": {"r²SCAN": {"J_m2": 0.16, "percent_of_the_clean_work": 5.0}}, "agreement": "The methods agree on the sign. In r²SCAN, PBEsol and RPBE it raises the work of this parting, which isn't the easiest. They span 0.02 eV, or 3% of the largest."}, "notes_on_the_results": {"doubts": ["The clean Cu parts more easily within itself, so this isn't where the joint would break, and its own atoms may also gain by staying on the other face."]}}, "structure": {"about": "The lowest form at the interface, relaxed in r²SCAN, in Å, from the guest outwards. The interface is normal to z.", "cell": [[8.849, 2.189, 0.0], [-6.32, 6.568, 0.0], [0.0, 0.0, 23.36]], "atoms": "Al 0.00 0.00 0.00; Cu 1.14 -2.14 -0.08; Cu -1.29 2.19 -0.07; Cu 1.34 2.15 -0.18; Ru -0.99 0.82 2.20; Cu -2.56 0.13 -0.05; Cu -0.07 -1.43 -2.15; Cu -1.39 -2.19 -0.07; Cu 1.23 0.74 -2.19; Cu 2.62 0.06 -0.09; Cu -1.29 0.78 -2.16; Ru 1.56 0.08 2.20; Ru -0.29 -1.75 2.19; Cu 2.48 -1.43 -2.13; Ru 0.91 2.67 2.20; Cu -2.59 -1.38 -2.15; Cu -0.03 2.95 -2.18; Ru -2.85 -1.06 2.20; Ru 2.24 -2.50 2.19; Cu 3.74 -2.13 -0.04; Ru -1.58 3.38 2.18; Ru 0.09 -0.29 4.32; Ru -3.48 1.49 2.20; Cu 1.20 -3.59 -2.20; Cu 3.76 0.80 -2.18; Cu -1.36 -3.59 -2.20; Cu 1.20 -0.69 -4.23; Cu -3.81 0.83 -2.20; Cu -2.55 2.98 -2.14; Cu -1.33 -0.67 -4.22; Cu 2.49 2.97 -2.25; Ru 3.45 1.86 2.20; Cu -0.05 1.51 -4.24; Cu -3.90 2.36 -0.11; Ru 4.08 -0.67 2.18; Ru -0.53 2.26 4.32; Ru 1.99 1.53 4.29; Ru -2.43 0.43 4.34; Cu -5.02 0.17 -0.19; Cu 5.06 0.08 -0.07; Cu -0.07 -2.87 -4.24; Ru -1.79 -2.11 4.33; Cu 2.47 1.51 -4.26; Ru 2.62 -1.03 4.31; Cu -2.57 1.53 -4.23; Ru 0.74 -2.84 4.31; Cu 5.00 -1.40 -2.13; Cu 3.72 -0.67 -4.22; Cu 2.48 -2.87 -4.23; Cu -2.61 -2.85 -4.23; Cu -3.85 -0.66 -4.24; Cu 1.20 3.71 -4.26; Cu -1.32 3.72 -4.22; Ru -3.05 2.99 4.31; Ru 1.37 4.10 4.29; Cu -0.07 0.06 -6.29; Ru 4.53 0.80 4.30; Ru -0.94 0.80 6.49; Cu 6.23 -2.27 -0.10; Ru -4.95 1.16 4.29; Ru 1.58 0.07 6.47; Ru -0.32 -1.76 6.48; Ru -5.97 2.26 2.21; Cu 1.20 -2.14 -6.29; Cu 2.45 0.05 -6.30; Cu -1.34 -2.12 -6.29; Cu -2.60 0.07 -6.28; Cu 1.19 2.25 -6.31; Cu -1.33 2.26 -6.29; Cu -5.11 1.52 -4.26; Cu -6.47 2.22 -0.22; Ru 5.16 -1.75 4.31; Ru 0.95 2.63 6.45; Ru 6.65 -1.36 2.20; Ru -2.85 -1.01 6.49; Ru 2.21 -2.49 6.47; Ru -1.58 3.36 6.47; Ru -3.48 1.54 6.47; Ru 3.47 1.90 6.45; Cu 3.72 -2.13 -6.30; Ru 4.10 -0.65 6.47; Cu -3.85 2.25 -6.30; Cu 4.97 0.06 -6.29; Cu -5.13 0.06 -6.31; Cu -0.08 -1.40 -8.34; Cu 1.17 0.80 -8.36; Cu -1.35 0.81 -8.34; Ru 0.13 -0.33 8.57; Cu 2.44 -1.40 -8.37; Cu -2.62 -1.40 -8.34; Ru -0.50 2.26 8.58; Cu -0.08 3.01 -8.36; Ru -2.40 0.48 8.57; Ru 2.02 1.52 8.57; Ru -1.84 -2.11 8.57; Ru 2.63 -1.05 8.59; Ru 0.71 -2.87 8.58; Ru -6.01 2.26 6.45; Cu 6.24 -2.11 -6.30; Cu 3.68 0.79 -8.36; Cu 1.20 -3.60 -8.37; Cu -1.34 -3.58 -8.36; Cu 2.44 2.99 -8.37; Cu -3.88 0.79 -8.36; Cu -6.39 2.25 -6.31; Cu -2.60 2.99 -8.37; Ru 6.63 -1.39 6.47; Ru 1.34 4.08 8.57; Ru -3.04 3.01 8.59; Ru 4.52 0.84 8.58; Cu 4.96 -1.38 -8.37; Ru -4.96 1.20 8.57; Ru 5.13 -1.74 8.59; Cu -1.36 -0.66 -10.35; Cu 1.16 -0.64 -10.41; Cu -0.12 1.58 -10.40; Cu -0.05 -2.86 -10.40; Cu 2.40 1.54 -10.44; Cu -2.64 1.52 -10.41; Cu -0.19 0.19 10.97; Cu 3.67 -0.67 -10.45; Cu -2.61 -2.85 -10.41; Cu 2.40 0.14 10.85; Cu 2.45 -2.86 -10.46; Cu 1.22 -1.99 10.87; Cu 1.10 2.32 10.83; Cu -3.93 -0.70 -10.40; Cu 1.19 3.74 -10.44; Cu -1.51 2.26 10.87; Cu -1.24 -2.10 10.97; Cu -2.69 -0.05 10.97; Cu 3.68 -2.11 10.81; Cu -5.15 1.50 -10.44; Cu -3.95 2.21 10.85; Cu 4.96 -2.82 -10.45; Cu 5.02 -0.04 10.87; Cu -5.18 0.00 10.83; Cu 6.28 -2.13 10.85; Cu -6.36 2.29 10.83"}, "run_times": ["relaxations with the learned potential PET-MAD, which propose the guest's sites, 3 runs (108 to 139 atoms): 79 to 380 s each on 16 vCPUs (AMD EPYC, Intel Xeon).", "r²SCAN relaxation, 14 runs (108 to 139 atoms): 95 to 463 s each on 8 vCPUs (AMD EPYC).", "r²SCAN single point, with a search for lower electronic states, in the DFT code, 2 runs (108 to 139 atoms): 354 to 867 s each on 16 vCPUs (AMD EPYC).", "r²SCAN single point, with a search for lower electronic states, in the DFT code, 8 runs (108 to 140 atoms): 31 to 123 s each on one H200.", "PBEsol stresses of the perfect crystal, for its lattice, in the DFT code (1 atoms): 4 s on 16 vCPUs (AMD EPYC).", "PBEsol single point, with a search for lower electronic states, in the DFT code, 2 runs (108 atoms): 319 to 424 s each on 8 vCPUs (AMD EPYC).", "RPBE stresses of the perfect crystal, for its lattice, in the DFT code (1 atoms): 5 s on 16 vCPUs (AMD EPYC).", "RPBE single point, with a search for lower electronic states, in the DFT code, 2 runs (108 atoms): 466 to 614 s each on 8 vCPUs (AMD EPYC).", "r²SCAN single point, with a search for lower electronic states, in the DFT code, 3 runs (139 atoms): 59 to 81 s each on one H100.", "PBEsol single point, with a search for lower electronic states, in the DFT code, 4 runs (139 to 140 atoms): 24 to 40 s each on one H200.", "PBEsol single point, with a search for lower electronic states, in the DFT code (139 atoms): 26 s on one H100.", "RPBE single point, with a search for lower electronic states, in the DFT code, 5 runs (139 to 140 atoms): 27 to 43 s each on one H200.", "r²SCAN relaxation, 4 runs (139 to 140 atoms): 13 to 18 s each on one H200.", "r²SCAN relaxation (140 atoms): 15 s on one H100."]}